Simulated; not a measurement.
{"formula": "MnTiS4", "space_group": "P2/m", "property": "electric field gradients and quadrupole couplings", "method": {"name": "r²SCAN+rVV10", "program": "dft", "known_error": "In our tests on 74 crystals, none a known magnet or with a U, 83 quadrupole couplings lay typically 10% from the measured ones, but small ones can be far off, and in four salts with nearly degenerate d orbitals Fe's Mössbauer splittings were mostly 1.6 to 3 times too large."}, "notes": ["The gradients are for atoms at rest. Vzz is the tensor's principal value of largest size. A coupling is the size of eQVzz/h, for the isotope's tabulated quadrupole moment Q (Stone, IAEA, INDC(NDS)-0833, 2021). A site's number counts its element's sites in the structure's order.", "The gradients are those of the magnetic state, whose order, uneven filling of the orbitals or slight distortion can give a site a gradient or an asymmetry that the structure's symmetry forbids. Where it makes a site's atoms differ, the largest is given. An NQR line leaves out the hyperfine field of that order, which would split it.", "The remaining notes are on the crystal's structure and ground state.", "r²SCAN+rVV10 can choose the wrong magnetic order, or give one to a crystal that really has none."], "caution": "Some of these results are doubtful; see the notes after them.", "values": {"sites": {"Mn": {"Vzz_1e21_V_per_m2": -1.55, "asymmetry": 0.97, "isotope": "55Mn", "quadrupole_coupling_size_MHz": 12.3, "highest_NQR_line_MHz": 3.28}, "Ti": {"Vzz_1e21_V_per_m2": -1.41, "asymmetry": 0.39, "isotope": "49Ti", "quadrupole_coupling_size_MHz": 8.41, "highest_NQR_line_MHz": 1.78}, "S1": {"Vzz_1e21_V_per_m2": 7.09, "asymmetry": 0.2, "isotope": "33S", "quadrupole_coupling_size_MHz": 11.9, "highest_NQR_line_MHz": 5.99}, "S2": {"Vzz_1e21_V_per_m2": -7.55, "asymmetry": 0.27, "isotope": "33S", "quadrupole_coupling_size_MHz": 12.7, "highest_NQR_line_MHz": 6.42}}}, "structure": {"cell": {"a": 5.798, "b": 3.379, "c": 5.728, "beta": 90.51}, "sites": [["Mn", "1a", 0, 0, 0], ["Ti", "1e", 0.5, 0.5, 0], ["S", "2m", 0.3246, 0, 0.7556], ["S", "2n", 0.1581, 0.5, 0.2361]], "relaxed_in": "r²SCAN+rVV10", "starting_structure": "a calculated one from the Alexandria database"}, "ground_state": {"method": "r²SCAN+rVV10", "program": "dft", "energy_above_hull_meV_per_atom": 26, "magnetic_order": "antiferromagnetic"}, "notes_on_the_results": {"notes": ["By Löwdin's projections, Mn's d orbitals hold 5.43 electrons, and dxy + dx²−y² − (dxz + dyz)/2 − dz² is −0.01, with z along the axis of Vzz. These counts move charge from anions to cations, so they compare only between sites with like neighbours, and to about 0.03 electron. A positive imbalance makes Vzz more positive, but uneven p orbitals, which aren't counted, often outweigh it.", "Where the asymmetry is near 1, Vzz's sign and axis say little.", "The remaining notes are on the crystal's structure and ground state.", "Calculated moments can open a gap as narrow as this crystal's in one that is really a metal, as r²SCAN's do in TaSe₂, though a real gap may also be wider."]}, "run_times": {"this_property": ["r²SCAN+rVV10 single point with electric field gradients (12 atoms, 360 k-points, spin-polarised): 20 s on 16 vCPUs (AMD EPYC).", "r²SCAN+rVV10 single point (12 atoms, 360 k-points, spin-polarised): 25 s on 16 vCPUs (AMD EPYC).", "Together these used 12 vCPU-minutes."]}}